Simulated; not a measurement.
{"formula": "Li2(OH)I", "space_group": "Pnma", "property": "electronic permittivity and Born charges", "method": {"name": "HSE06 perturbation theory, with the ions held, on the structure from r²SCAN", "program": "dft", "known_error": "In our tests of HSE06 on 19 crystals without moments, the electronic permittivity was typically 2% from the measured one, and at worst 35% too low, but no tested crystal was molecular or hydrogen-bonded."}, "notes": ["The indices and the reflectance, at normal incidence, hold well below the gap and above the vibrations, and the polarisability is by Clausius and Mossotti's relation. A single permittivity is a mean over directions, and the single index and the reflectance follow from the mean electronic permittivity. The principal indices are listed lowest first, and the birefringence is their spread.", "Tensors have x along a and y in the plane of a and b, and a Born tensor is that of the atom at its site's listed position, with a row for each direction of the field.", "The structure's stability wasn't tested in HSE06.", "The values leave out spin–orbit coupling.", "The remaining notes are on the crystal's structure and ground state.", "The gap in r²SCAN is typically 20 to 30% too narrow, by our tests.", "With spin–orbit coupling a gap in r²SCAN is usually too narrow, so it needn't be nearer the real one than the gap without."], "caution": "The crystal's structure or ground state is in some doubt; see the notes after the results.", "values": {"electronic_permittivity": 2.65, "refractive_index": 1.63, "principal_refractive_indices": [1.605, 1.61, 1.663], "birefringence": 0.058, "reflectance_below_the_gap": 0.057, "electronic_polarisability_Å3_per_formula_unit": 8.09, "electronic_permittivity_tensor": [[2.59, 0, 0], [0, 2.58, 0], [0, 0, 2.77]], "born_charges_e": [{"site": "Li", "mean": 1.02, "tensor": [[1.02, 0.06, 0.02], [0.08, 0.99, -0.17], [0, -0.16, 1.04]]}, {"site": "O", "mean": -1.47, "tensor": [[-1.54, 0, 0.02], [0, -1.42, 0], [0.04, 0, -1.45]]}, {"site": "H", "mean": 0.43, "tensor": [[0.38, 0, 0.17], [0, 0.34, 0], [0.16, 0, 0.56]]}, {"site": "I", "mean": -0.99, "tensor": [[-0.89, 0, 0.16], [0, -0.9, 0], [0.15, 0, -1.19]]}]}, "structure": {"cell": {"a": 10.335, "b": 5.556, "c": 6.664}, "sites": [["Li", "8d", 0.1095, 0.0004, 0.061], ["O", "4c", 0.4804, 0.25, 0.4177], ["H", "4c", 0.4499, 0.25, 0.2804], ["I", "4c", 0.3258, 0.25, 0.9154]], "relaxed_in": "r²SCAN", "starting_structure": "a calculated one from the Materials Project"}, "ground_state": {"method": "r²SCAN", "program": "dft", "energy_above_hull_meV_per_atom": 0, "magnetic_order": "none"}, "notes_on_the_results": {"notes": ["The remaining notes are on the crystal's structure and ground state.", "The competing phase LiI in space group P6_3mc has its ions in tetrahedra, and isn't the usual form, which is rock salt."]}, "run_times": {"this_property": ["HSE06 single point (20 atoms, 8 k-points): 11 s on 16 vCPUs (Intel Xeon).", "HSE06 DFPT permittivity and Born charges with their ground state (20 atoms, 8 k-points, further k-points of its own for the field's response): 26 s on 16 vCPUs (AMD EPYC).", "Together these used 9.9 vCPU-minutes."]}}